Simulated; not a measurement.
{"formula": "Al6C3N2", "space_group": "R-3m", "property": "a calculation that gave no result", "of": {"calculation": "the Boltzmann equation for a metal", "settings": {"spin-orbit": false, "functional": "r2SCAN"}}, "method": {"name": "An attempt at harmonic phonons and their coupling to the electrons by linear response in r²SCAN, without spin–orbit coupling, and then at the Boltzmann equation", "program": "dft"}, "caution": "The crystal's structure or ground state is in some doubt; see the notes after the results.", "structure": {"cell": {"a": 3.257, "c": 40.257}, "sites": [["Al", "6c", 0, 0, 0.0873], ["Al", "6c", 0, 0, 0.1893], ["Al", "6c", 0, 0, 0.3087], ["C", "3a", 0, 0, 0], ["C", "6c", 0, 0, 0.1349], ["N", "6c", 0, 0, 0.2636]], "relaxed_in": "r²SCAN", "starting_structure": "a measured one from the Crystallography Open Database"}, "ground_state": {"method": "r²SCAN", "program": "dft", "energy_above_hull_meV_per_atom": 101, "magnetic_order": "none"}, "notes_on_the_results": {"notes": ["No value is given. The calculation couldn't be completed. There were 2 runs, in which the phonons' mesh, the k-points and the Fermi surface's mesh stood for supercells of the following widths. At 13, 39 and 104 Å, the run couldn't be completed. At 16, 33 and 98 Å, the same happened.", "The remaining notes are on the crystal's structure and ground state.", "The ground state's bands, in r²SCAN, touch or overlap only slightly, and that functional can close a real gap."]}, "run_times": {"this_calculation": ["r²SCAN single point, 2 runs (11 atoms): 6 s (100 k-points) and 11 s (675 k-points) on 4 vCPUs (AMD EPYC).", "r²SCAN relaxation (11 atoms, 361 k-points, 4 steps): 11 s on 16 vCPUs (Intel Xeon).", "r²SCAN DFPT electron–phonon coupling with its ground state, Boltzmann resistivity and Eliashberg equations, stopped by an error, 2 runs (11 atoms): 26 min (200 k-points, 25-point q-mesh) and 32 min (432 k-points, 16-point q-mesh) on 60 vCPUs (Intel Xeon).", "Together these used 59 vCPU-hours."]}}